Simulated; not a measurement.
{"stack_from_the_bottom_up": "MoSi2(110) | about 5 Å of melt-quenched TaN | MoSi2(110)", "subject": "The electrical resistance and the adhesion of a thin melt-quenched film between two conductors, as at the floor of a via in a chip's wiring.", "series": ["Conductors on both sides of about 5 Å of melt-quenched TaN (what changes is the conductor)", "Films of melt-quenched TaN between two crystals of MoSi2(110) (what changes is the film's thickness)"], "method": {"structure": "Plane-wave PAW r²SCAN in our DFT code, at 0 K, with a smooth cutoff centred on 510 eV and no spin–orbit coupling. The slab has 186 atoms and 89 Å², with vacuum beyond it and a dipole correction. Its crystals share one plane lattice, at which each bulk was relaxed along the normal. Each lead's outer planes keep that bulk's spacing, and the upper ones move as one block. The rest was relaxed with 10 k-points in the plane and 0.2 eV of Gaussian smearing, without spin.", "search": "The film's atoms were placed at random and heated to 5250 K between frozen leads, at a chosen density, on the learned potential PET-MAD-XS. It was cooled at once or within up to 7 ps (with every mass set to 40 u), and then briefly warmed to 700 K with the leads and its thickness free. Of 45 such quenches, PET-MAD picked the lowest that kept both leads whole and were nowhere much ordered, or else the least ordered. r²SCAN relaxed 3, which can order one further, and its lowest is given. So they're small samples of a very fast quench, chosen against order, and neither the film's lowest form nor a deposited film.", "resistance": "Landauer transmission at zero bias between two semi-infinite perfect crystals, from plane-wave PAW DFT in our DFT code, in r²SCAN, PBEsol and LAK (the meta-GGA of Lebeda, Aschebrock and Kümmel), all on one structure. The junction's potential comes from a slab of 336 atoms, with about 15 Å or more of each crystal, k-points that span 38 Å or more, a Gaussian smearing of 0.1 eV and no search for lower electronic states. Each crystal's potential comes from a bulk run of its own. The plane waves fade out smoothly around 510 eV in r²SCAN, 480 eV in PBEsol and 570 eV in LAK. The conductance per area, G, is averaged over the electrons' energies at 300 K, with the atoms at rest, and is summed over 58 inequivalent k-points in r²SCAN, on a fixed mesh of 14×8. With G₁ and G₂ the perfect crystals' ballistic conductances, the specific resistance is 1/G − (1/G₁ + 1/G₂)/2, a formula that takes the arriving electrons' directions to be randomised. 1 fΩ m² is 10⁻¹⁵ Ω m².", "adhesion": "The stack is parted at the weakest rigid cut that was found, which may run through the film, along one of its faces or just inside a lead. The rigid work of separation leaves each half's atoms as they were. The potentials ranked 82 partings, and r²SCAN their best. The relaxed work is the same cut's, and is lowered by any energy that the quenched film frees by rearranging, so that cut or another may relax to much less. The whole film is also parted rigidly from each lead, which strips off any of its light atoms that have bonded to that lead, and can leave one with no neighbour. Each half keeps the stack's plane lattice, and for the relaxed work was shaken and relaxed by r²SCAN, with no search for reconstructions. The energies are single points with 20 k-points and 0.15 eV of smearing, extrapolated to none, each with a search for lower electronic states, which tries other magnetic orders in r²SCAN only. PBEsol and RPBE use r²SCAN's structures, scaled evenly to their own mean volume of the two leads."}, "checks_and_errors": {"resistance": "This method missed its lab check. On sharp joins of 27 pairs of elemental metals, the main method differed from the resistances measured in cold, mostly sputtered multilayers by a factor of 1.8 on average, with 16 too high, and several off by over threefold. A magnet counted by a quarter of the sum of its two spins' resistances. Without the 4 pairs that mix most in those samples the mean factor was 1.6. Where two pairs' measurements differ by over 75%, it ordered them rightly 83% of the time. Through a layer of h-BN it was many orders of magnitude under the one measurement, whose transferred sheet may not have been in clean contact. We found no usable measurement for a conducting liner, a residue or a compound's join. As a second code, SIESTA with TBtrans repeated 88 of our smaller junctions in PBEsol, on the same structures and by the same formula. Of those, 53 had a liner or residue, and 81 were drawn at random. It gave no result on 2 more. It hadn't finished 2 more. Our DFT code's whole resistance differed from SIESTA's by a median 1.9%, and by at most 17%.", "adhesion": "Works of adhesion missed our lab check, on 12 similar pairs, nearly all with Cu. Clean cells at 0 K differed from the measurements, most of which were made hot, by 99% of their size on average (10 too high).", "our_tests_of_these_stacks": "In 12 stacks without a quenched film, longer leads with refined k-points moved the resistance by under 4%, but by 9% through graphene, and in eight denser k-points moved the work by under 1%. The other samples show how much the arrangement matters. No wider repeat or slower quench was tried.", "limits": "Each sample is one small periodic patch, whose atoms are at rest. Semilocal functionals can make an oxide or a nitride conduct too well."}, "layers_in_r²SCAN": {"lower MoSi2": {"crystal": "C11b", "surface_cells": 5, "principal_strains_in_the_plane_percent": [0.0, 0.0], "strain_along_the_normal_percent": 0.0}, "TaN": {"atoms": {"Ta": 18, "N": 18}, "atoms_per_nm2": 40.7, "range_of_their_heights_A": 3.99}, "upper MoSi2": {"crystal": "C11b", "surface_cells": 5, "principal_strains_in_the_plane_percent": [0.0, 0.0], "strain_along_the_normal_percent": 0.0, "least_angle_between_its_closest_rows_and_those_of_the_crystal_below_deg": 0}}, "resistance": {"by_method": {"r²SCAN": {"specific_resistance_fOhm_m2": 25.2, "conductance_per_fOhm_m2": 0.02946, "perfect_crystal's_ballistic_conductance_per_fOhm_m2": 0.114, "percent_of_channels_reflected": 74.2, "change_in_the_resistance_on_every_other_k_point_percent": 3.0}, "PBEsol": {"specific_resistance_fOhm_m2": 22.1, "conductance_per_fOhm_m2": 0.03301, "perfect_crystal's_ballistic_conductance_per_fOhm_m2": 0.122, "percent_of_channels_reflected": 73.0, "change_in_the_resistance_on_every_other_k_point_percent": 1.0}, "LAK": {"specific_resistance_fOhm_m2": 29.7, "conductance_per_fOhm_m2": 0.02551, "perfect_crystal's_ballistic_conductance_per_fOhm_m2": 0.105, "percent_of_channels_reflected": 75.7, "change_in_the_resistance_on_every_other_k_point_percent": 2.0}}, "range_across_methods_as_percent_of_their_mean": 29.4, "what_it_adds_to_a_via_of_10_by_10_nm_in_r²SCAN_ohm": 252}, "adhesion": {"the weakest cut": {"rigid_work_of_separation_J_m2": {"r²SCAN": 3.74, "PBEsol": 3.99, "RPBE": 3.16}, "relaxed_work_of_separation_J_m2": {"r²SCAN": 2.24, "PBEsol": 2.61, "RPBE": 1.73}, "where": "The cut parts the whole film cleanly from the upper lead.", "work_functions_of_the_relaxed_faces_in_r²SCAN_eV": {"lower half": 3.92, "upper half": 4.13}}, "lower MoSi2 | TaN": {"rigid_work_of_parting_the_whole_film_from_that_lead_J_m2": {"r²SCAN": 4.35, "PBEsol": 4.57, "RPBE": 3.79}}, "TaN | upper MoSi2": {"rigid_work_of_parting_the_whole_film_from_that_lead_J_m2": {"r²SCAN": 3.74, "PBEsol": 3.99, "RPBE": 3.16}}}, "other_samples": [{"r²SCAN_energy_over_the_given_form_J_m2": 0.183, "r²SCAN_specific_resistance_fOhm_m2": 17.1, "doubts": ["Some of these results are doubtful; see the notes after them."], "r²SCAN_rigid_work_of_separation_J_m2": 3.61, "r²SCAN_relaxed_work_of_separation_J_m2": 2.27, "notes": ["The film is disordered, apart from any layering.", "The cut parts the whole film cleanly from the lower lead.", "As the halves relaxed, 9 of the film's 36 atoms moved by over 0.5 Å, and the furthest went 1.4 Å."], "notes_on_the_results": {"doubts": ["In r²SCAN: a crystal has few channels. "]}}, {"r²SCAN_energy_over_the_given_form_J_m2": 0.184, "r²SCAN_specific_resistance_fOhm_m2": 12.9, "doubts": ["Some of these results are doubtful; see the notes after them."], "r²SCAN_rigid_work_of_separation_J_m2": 3.05, "r²SCAN_relaxed_work_of_separation_J_m2": 2.1, "notes": ["The film is disordered, apart from any layering.", "The cut parts the whole film cleanly from the upper lead.", "As the halves relaxed, 6 of the film's 36 atoms moved by over 0.5 Å, and the furthest went 0.8 Å."], "notes_on_the_results": {"doubts": ["In r²SCAN: a crystal has few channels. "]}}], "with_copper_for_comparison": {"Cu(111) | about 5 Å of melt-quenched TaN | Cu(111)": {"specific_resistance_fOhm_m2": {"r²SCAN": 2.07, "PBEsol": 1.98, "LAK": 2.16}, "rigid_work_of_separation_J_m2": {"r²SCAN": 2.69, "PBEsol": 2.87, "RPBE": 1.98}, "notes": ["The cut parts the whole film cleanly from the upper lead."]}}, "bonds_and_charges_in_r²SCAN": {"TaN": {"its_atoms": {"Ta": {"atoms": 18, "mean_bader_charge_e": 1.78}, "N": {"atoms": 18, "mean_bader_charge_e": -1.65}}, "their_neighbours": {"N-N": {"shortest_A": 2.53}, "N-Si": {"shortest_A": 1.83, "within_2.18_A": {"for_each_atom": 0.1, "mean_A": 1.97}}, "N-Mo": {"shortest_A": 2.14, "within_2.59_A": {"for_each_atom": 0.3, "mean_A": 2.28}}, "N-Ta": {"shortest_A": 1.99, "within_2.59_A": {"for_each_atom": 4.2, "mean_A": 2.16}}, "Ta-N": {"shortest_A": 1.99, "within_2.59_A": {"for_each_atom": 4.2, "mean_A": 2.16}}, "Ta-Si": {"shortest_A": 2.49, "within_3.07_A": {"for_each_atom": 1.5, "mean_A": 2.7}}, "Ta-Mo": {"shortest_A": 2.76, "within_3.48_A": {"for_each_atom": 1.4, "mean_A": 3.08}}, "Ta-Ta": {"shortest_A": 2.77, "within_3.48_A": {"for_each_atom": 5.9, "mean_A": 3.12}}}, "the_leads'_atoms_that_it_touches_beyond_that_range": {"Si": {"atoms": 19, "mean_bader_charge_e": -0.21}, "Mo": {"atoms": 10, "mean_bader_charge_e": 0.18}}}, "the leads' deeper relaxed planes": {"lower MoSi2": {"Si": {"atoms": 20, "mean_bader_charge_e": -0.08}, "Mo": {"atoms": 10, "mean_bader_charge_e": 0.17}}, "upper MoSi2": {"Mo": {"atoms": 10, "mean_bader_charge_e": 0.16}, "Si": {"atoms": 20, "mean_bader_charge_e": -0.08}}}, "net_bader_charge_e_per_nm2": {"lower MoSi2": -2.6, "TaN": 2.7, "upper MoSi2": -0.1}}, "notes": ["The film is disordered, apart from any layering: in its most ordered slice of 16 heavy atoms, the strongest Bragg peak off the normal has 0.78 of a lattice's amplitude, against 0.64 for random places.", "Of its 18 N atoms, the lower lead bonds to 2 and the upper to 4.", "As the halves relaxed, 4 of the film's 36 atoms moved by over 0.5 Å, and the furthest went 1.6 Å.", "In r²SCAN, PBEsol and LAK: a crystal has few channels. ", "r²SCAN found moments of up to 0.4 μB in the rigid lower half, counting the slab's far faces. The other methods' single points lost them, so those moments may be an artefact of r²SCAN."], "structure": {"about": "The relaxed slab. Its first 30 atoms and its next 30 are perfect crystal, which the lower and the upper lead continue.", "cell_A": [[7.8366, 0.0, 0.0], [-3.8877, 11.2934, 0.0], [0.0, 0.0, 39.0]], "atoms_A": [["Si", 1.32, 2.245, 8.764], ["Si", 5.244, 4.504, 8.764], ["Si", 1.332, 6.763, 8.764], ["Si", -2.58, 9.021, 8.764], ["Si", 1.344, 11.28, 8.764], ["Si", 2.617, 4.531, 8.764], ["Si", -1.295, 6.789, 8.764], ["Si", 2.629, 9.048, 8.764], ["Si", 2.605, 0.013, 8.764], ["Si", 6.529, 2.272, 8.764], ["Mo", 0.012, 4.517, 8.764], ["Mo", 3.937, 6.776, 8.764], ["Mo", 0.025, 9.035, 8.764], ["Mo", 0.0, 0.0, 8.764], ["Mo", 3.924, 2.259, 8.764], ["Si", 3.282, 3.375, 6.5], ["Si", -0.63, 5.633, 6.5], ["Si", 3.294, 7.892, 6.5], ["Si", -0.618, 10.151, 6.5], ["Si", 7.194, 1.116, 6.5], ["Si", 4.579, 5.66, 6.5], ["Si", 0.667, 7.919, 6.5], ["Si", -3.245, 10.177, 6.5], ["Si", 4.567, 1.143, 6.5], ["Si", 0.655, 3.401, 6.5], ["Mo", 1.974, 5.647, 6.5], ["Mo", -1.938, 7.905, 6.5], ["Mo", 1.987, 10.164, 6.5], ["Mo", 1.962, 1.129, 6.5], ["Mo", 5.887, 3.388, 6.5], ["Mo", 3.618, 3.427, 29.706], ["Mo", -0.294, 5.685, 29.706], ["Mo", 3.63, 7.944, 29.706], ["Mo", -0.282, 10.203, 29.706], ["Mo", -0.306, 1.168, 29.706], ["Si", 6.222, 3.44, 29.706], ["Si", 2.31, 5.699, 29.706], ["Si", -1.602, 7.957, 29.706], ["Si", 2.323, 10.216, 29.706], ["Si", 2.298, 1.181, 29.706], ["Si", 4.926, 1.155, 29.706], ["Si", 1.013, 3.413, 29.706], ["Si", 4.938, 5.672, 29.706], ["Si", 1.026, 7.931, 29.706], ["Si", -2.887, 10.189, 29.706], ["Mo", 1.656, 2.297, 31.97], ["Mo", 5.58, 4.556, 31.97], ["Mo", 1.668, 6.815, 31.97], ["Mo", -2.244, 9.073, 31.97], ["Mo", 5.568, 0.039, 31.97], ["Si", 4.26, 2.311, 31.97], ["Si", 0.348, 4.569, 31.97], ["Si", 4.273, 6.828, 31.97], ["Si", 0.36, 9.087, 31.97], ["Si", 0.336, 0.052, 31.97], ["Si", 2.963, 0.025, 31.97], ["Si", 6.888, 2.284, 31.97], ["Si", 2.976, 4.543, 31.97], ["Si", -0.937, 6.801, 31.97], ["Si", 2.988, 9.06, 31.97], ["Si", -0.452, 10.179, 15.539], ["Si", 7.115, 1.134, 15.354], ["Si", 3.268, 3.41, 15.59], ["Si", -0.716, 5.598, 15.738], ["Si", 3.261, 7.812, 15.475], ["Si", 4.555, 1.114, 15.544], ["Si", 0.577, 3.373, 15.56], ["Si", 4.571, 5.629, 15.758], ["Si", 0.737, 7.97, 15.475], ["Si", -3.063, 10.23, 15.433], ["Mo", 1.966, 1.174, 15.531], ["Mo", 5.827, 3.334, 15.582], ["Mo", 1.918, 5.632, 15.518], ["Mo", -1.965, 7.918, 15.571], ["Mo", 2.071, 10.2, 15.384], ["Si", 5.225, -0.003, 13.234], ["Si", 1.314, 2.259, 13.304], ["Si", 5.224, 4.511, 13.361], ["Si", 1.314, 6.759, 13.285], ["Si", -2.561, 9.0, 13.318], ["Si", 6.505, 2.296, 13.266], ["Si", 2.609, 4.524, 13.319], ["Si", -1.299, 6.781, 13.383], ["Si", 2.66, 9.03, 13.242], ["Si", 2.617, 0.014, 13.292], ["Mo", 3.908, 2.262, 13.288], ["Mo", -0.009, 4.516, 13.33], ["Mo", 3.936, 6.762, 13.3], ["Mo", 0.03, 9.038, 13.274], ["Mo", 0.027, 0.01, 13.248], ["Si", 7.196, 1.124, 11.01], ["Si", 3.276, 3.382, 11.036], ["Si", -0.639, 5.639, 11.044], ["Si", 3.301, 7.88, 11.031], ["Si", -0.62, 10.153, 11.015], ["Si", 0.65, 3.407, 11.04], ["Si", 4.583, 5.652, 11.035], ["Si", 0.666, 7.911, 11.026], ["Si", -3.235, 10.168, 11.017], ["Si", 4.562, 1.148, 11.016], ["Mo", 5.882, 3.395, 11.029], ["Mo", 1.971, 5.643, 11.03], ["Mo", -1.935, 7.899, 11.029], ["Mo", 1.989, 10.164, 11.01], ["Mo", 1.963, 1.133, 11.018], ["Mo", 1.673, 6.823, 23.048], ["Mo", -2.191, 9.06, 22.845], ["Mo", 5.526, 0.006, 23.041], ["Mo", 1.688, 2.356, 22.867], ["Mo", 5.604, 4.552, 22.811], ["Si", 4.236, 6.821, 22.948], ["Si", 0.484, 9.047, 23.031], ["Si", 0.329, 0.164, 23.031], ["Si", 4.269, 2.19, 22.686], ["Si", 0.456, 4.656, 22.809], ["Si", 3.028, 4.604, 22.984], ["Si", -0.93, 6.86, 22.967], ["Si", 2.963, 8.995, 22.886], ["Si", 2.977, 0.117, 22.894], ["Si", 6.758, 2.205, 22.948], ["Mo", -0.305, 5.656, 25.174], ["Mo", 3.658, 7.956, 25.189], ["Mo", -0.312, 10.196, 25.194], ["Mo", -0.305, 1.187, 25.194], ["Mo", 3.62, 3.436, 25.178], ["Si", 2.323, 5.686, 25.2], ["Si", -1.597, 7.963, 25.18], ["Si", 2.323, 10.192, 25.2], ["Si", 2.298, 1.196, 25.179], ["Si", 6.213, 3.443, 25.123], ["Si", 1.007, 3.42, 25.141], ["Si", 4.946, 5.668, 25.164], ["Si", 1.022, 7.92, 25.216], ["Si", -2.882, 10.202, 25.173], ["Si", 4.9, 1.167, 25.167], ["Mo", 5.579, 4.556, 27.444], ["Mo", 1.673, 6.812, 27.45], ["Mo", -2.245, 9.074, 27.452], ["Mo", 5.564, 0.042, 27.448], ["Mo", 1.654, 2.298, 27.445], ["Si", 0.348, 4.563, 27.434], ["Si", 4.281, 6.822, 27.445], ["Si", 0.358, 9.089, 27.445], ["Si", 0.334, 0.051, 27.444], ["Si", 4.262, 2.31, 27.445], ["Si", 6.881, 2.294, 27.445], ["Si", 2.978, 4.536, 27.431], ["Si", -0.935, 6.798, 27.438], ["Si", 2.991, 9.06, 27.452], ["Si", 2.96, 0.031, 27.447], ["Ta", 5.792, 4.333, 18.405], ["Ta", 5.52, 0.791, 20.397], ["N", 1.822, 1.566, 17.958], ["Ta", -2.462, 7.862, 19.481], ["N", 3.749, 0.203, 19.198], ["Ta", 3.705, 9.276, 17.503], ["N", -0.225, 3.483, 18.659], ["N", -2.972, 9.867, 19.078], ["N", -1.411, 6.261, 18.759], ["Ta", 1.599, 4.076, 17.897], ["N", -0.616, 8.874, 18.626], ["Ta", 3.875, 2.059, 17.964], ["Ta", -0.377, 3.169, 20.761], ["Ta", 2.366, 7.872, 20.445], ["N", 5.948, 4.686, 20.7], ["N", -1.666, 10.638, 21.411], ["N", 1.726, 3.052, 20.675], ["N", -1.339, 7.822, 21.14], ["N", 2.051, 8.143, 18.232], ["Ta", 3.151, 6.418, 17.99], ["Ta", 3.847, 10.239, 20.836], ["N", 5.301, 2.582, 19.459], ["Ta", 0.214, 7.105, 17.832], ["Ta", -1.604, 10.659, 17.713], ["Ta", -0.182, 1.631, 17.795], ["N", 1.838, 9.995, 20.059], ["N", 2.709, 11.114, 17.422], ["N", 3.604, 4.193, 18.49], ["N", -0.201, 1.008, 19.933], ["Ta", -0.197, 9.572, 20.502], ["Ta", -0.281, 6.05, 20.587], ["N", 1.282, 5.754, 19.039], ["Ta", 3.733, 3.587, 20.549], ["Ta", 1.922, 1.1, 20.212], ["N", 3.858, 6.648, 19.903], ["Ta", 1.078, 10.005, 17.981]]}, "run_times": ["r²SCAN relaxation of a bulk crystal, in our DFT code (3 atoms): 16 s on 16 vCPUs (AMD EPYC).", "r²SCAN relaxation of the bulk crystals on their common plane lattice, in our DFT code (3 atoms): 31 s on 16 vCPUs (AMD EPYC).", "melting and quenching of the film with the learned potentials PET-MAD-XS and PET-MAD (186 atoms): 1,596 s on 16 vCPUs (AMD EPYC).", "r²SCAN relaxation of the stack, in our DFT code, 3 runs (186 atoms): 1,385 to 2,109 s each on 32 vCPUs (AMD EPYC, AMD EPYC 9755, Intel Xeon).", "r²SCAN single point, in our DFT code, 3 runs (186 atoms): 2,618 to 9,624 s each on 32 vCPUs (Intel Xeon).", "search for the weakest rigid cut with the learned potentials PET-MAD-XS and PET-MAD, 3 runs (186 atoms): 152 to 247 s each on 16 vCPUs (AMD EPYC).", "r²SCAN single point, in our DFT code, 7 runs (111 atoms): 64 to 215 s each on one H100.", "r²SCAN single point, in our DFT code, 7 runs (75 atoms): 836 to 2,395 s each on 16 vCPUs (AMD EPYC, AMD EPYC 9755, AMD EPYC 9R45, Intel Xeon, Intel Xeon 6975P-C).", "r²SCAN relaxation of one of the parted halves, in our DFT code, 3 runs (111 atoms): 23 to 35 s each on one H100.", "PBEsol relaxation of a bulk crystal, in our DFT code (3 atoms): 18 s on 16 vCPUs (AMD EPYC).", "PBEsol single point, in our DFT code, 4 runs (111 to 186 atoms): 38 to 50 s each on one H100.", "RPBE relaxation of a bulk crystal, in our DFT code (3 atoms): 26 s on 16 vCPUs (AMD EPYC).", "RPBE single point, in our DFT code, 4 runs (111 to 186 atoms): 47 to 64 s each on one H100.", "r²SCAN relaxation of one of the parted halves, in our DFT code, 3 runs (75 atoms): 145 to 308 s each on 16 vCPUs (AMD EPYC, Intel Xeon, Intel Xeon 6975P-C).", "PBEsol single point, in our DFT code, 3 runs (75 atoms): 241 to 1,092 s each on 16 vCPUs (AMD EPYC, Intel Xeon).", "RPBE single point, in our DFT code, 3 runs (75 atoms): 323 to 768 s each on 16 vCPUs (AMD EPYC, Intel Xeon).", "r²SCAN transmission in our DFT code, 4 runs (336 atoms): 144 to 831 s each on one H100.", "PBEsol transmission in our DFT code (336 atoms): 140 s on one H100.", "LAK transmission in our DFT code (336 atoms): 183 s on one H100."]}